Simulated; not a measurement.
{"formula": "Ti5Mn4Sn", "space_group": "P4/mmm", "property": "altermagnetism and spin splitting", "method": {"name": "r²SCAN", "program": "dft", "known_error": "Its classing of a given order agreed with a second analysis for all 137 antiferromagnets in our tests, so it is as sure as the calculated order and structure."}, "notes": ["The values leave out spin–orbit coupling.", "The remaining notes are on the crystal's structure and ground state.", "r²SCAN can give a metal moments that are too large, or that the real one lacks, and can choose the wrong order.", "r²SCAN's large moments on Mn made several metals' volumes over 5% too large in our tests."], "caution": "The crystal's structure or ground state is in some doubt; see the notes after the results.", "structure": {"cell": {"a": 3.189, "c": 15.46}, "sites": [["Ti", "1a", 0, 0, 0], ["Ti", "2g", 0, 0, 0.1973], ["Ti", "2g", 0, 0, 0.3812], ["Mn", "2h", 0.5, 0.5, 0.0972], ["Mn", "2h", 0.5, 0.5, 0.294], ["Sn", "1d", 0.5, 0.5, 0.5]], "relaxed_in": "r²SCAN", "starting_structure": "a calculated one from the Alexandria database"}, "values": {"is_altermagnet": false, "largest_spin_moment_within_a_sphere_μB": 3.09}, "ground_state": {"method": "r²SCAN", "program": "dft", "energy_above_hull_meV_per_atom": 84, "magnetic_order": "antiferromagnetic", "kind_of_order_is_decided_in_this_method": false}, "notes_on_the_results": {"notes": ["In the calculated order, spins are parallel out to 6.05 Å, and opposed in 1/5 of the Mn2–Mn2 pairs at 6.38 Å and in none of the Mn1–Mn1 pairs at 6.38 Å. An element's sites are numbered as they come in the structure. The real crystal's pattern can be another.", "It isn't an altermagnet, since a translation takes one spin's atoms to the other's, which makes the two spins' bands the same at every k-point. None of the orders that were searched is one.", "The remaining notes are on the crystal's structure and ground state.", "The magnetic order is undecided, since the lowest states are too close to rank with confidence."]}}